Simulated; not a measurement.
{"formula": "BeZnGe2As4", "space_group": "I-42m", "property": "point defect", "of": {"defect": "C on As's site"}, "method": {"name": "HSE06 supercell at one k-point, with the atoms held where r²SCAN left them after a search in PBEsol, and corrected for its size", "program": "VASP 6.6.1, with our DFT code for the band gap and the permittivities, and pydefect 0.10.1 for the correction", "known_error": "Only two deep acceptors' levels were checked, which were 0.06 and 0.13 eV deeper than measured; those tests had no host whose gap r²SCAN closes."}, "notes": ["Charges from +1 to −1 were calculated, in a supercell of 48 atoms whose images lie 10.3 Å apart. There, at one mean-value k-point, away from Γ, VASP relaxed eight defect structures with PBEsol, and then, with r²SCAN, the best at each charge that the defect held. A relaxation stops, often at its first step in the second functional, once it is predicted to gain under 4 meV more in the first or 8 meV in the second, and that gain is counted. One that runs out of steps may have up to 50 meV left. The size correction (after Kumagai and Oba) uses a static permittivity of 12.9 to 13.2 by axis, from our DFT code's perturbation theory with r²SCAN. That functional gives this crystal a direct gap of only 0.35 eV, so the permittivity is a rough one, from a coarse k-mesh that avoids the points of high symmetry.", "Only the nearest neighbours are listed, so longer bonds may be left out.", "A shallow level's depth isn't the hybrid's own, since the model takes its mass and permittivity from the study in r²SCAN."], "caution": "Some of these results are doubtful; see the notes after them.", "values": {"host_band_gap_eV": 0.46, "stable_charges": [0, -1], "transition_levels": [{"charges": "0/-1", "above_valence_band_eV": 0.02, "below_conduction_band_eV": 0.44, "kind": "shallow acceptor"}]}, "structure": {"cell": {"a": 5.536, "c": 10.987}, "sites": [["Be", "2a", 0, 0, 0], ["Zn", "2b", 0, 0, 0.5], ["Ge", "4d", 0, 0.5, 0.25], ["As", "8i", 0.2367, 0.2367, 0.1157]], "relaxed_in": "r²SCAN", "starting_structure": "a calculated one from the Alexandria database"}, "ground_state": {"method": "r²SCAN", "program": "our DFT code", "energy_above_hull_meV_per_atom": 15, "magnetic_order": "none"}, "notes_on_the_results": {"notes": ["VASP then ran HSE06 on two of the defect's structures and on the perfect cell, with the atoms held. Those are the states that were stable in r²SCAN or might become so, and the hybrid hasn't tested any other charge. The valence-band top is the perfect cell's highest level, moved by r²SCAN's step from its k-point to the true top, and the gap of 0.5 eV is HSE06's by our DFT code.", "As the Fermi level rises through the gap, the defect's charge goes from 0 to −1. (0/−1) is shallow: no deeper state of its hole was found, and a hydrogen-like model with a calculated band mass of 0.3 free-electron masses binds it by roughly 0.024 eV. No positive state was found to be stable in the gap.", "Counting from the valence-band top, the study from r²SCAN's energies, in the same gap, has (0/−1) shallow, about 0.024 eV from the valence-band top by a hydrogen-like model.", "At a charge of −1, it has 1 Be at 1.83 Å, 2 Ge at 2.01 Å and 1 Zn at 2.06 Å, where As had 1 Be at 2.25 Å, 1 Zn at 2.42 Å and 2 Ge at 2.45 Å.", "In HSE06 some of the charge is in a band at a charge of 0, so that state is left out.", "These further numbers aren't settled. A state at a charge of 0 isn't counted, since some of the charge is in a band. If it is counted, then by HSE06's own states, at 0 and −1, (0/−1) lies 0.16 eV above the valence-band top. The energy of so spread a hole depends on the cell. At its one k-point, the perfect crystal's highest filled level lies 0.21 eV below the valence-band top, and the hole gains up to 0.13 eV by exchange with itself.", "The remaining notes are on the crystal's structure and ground state.", "In r²SCAN, a gap as narrow as this crystal's is often half the real one, or less."]}, "run_times": {"this_property": ["Our DFT code, r²SCAN single point, 2 runs (8 atoms): 6 s (75 k-points) and 9 s (245 k-points) on 4 vCPUs (AMD EPYC).", "Our DFT code, r²SCAN single point with band energies, 4 runs (8 atoms, 147 k-points): from 8 s (bands at 7 k-points) to 17 s (bands at 90 k-points) on 4 vCPUs (AMD EPYC), summing to 41 s.", "Our DFT code, HSE06 single point with band energies, 2 runs (8 atoms, 5×5×5 k-mesh, bands at 3 k-points): 78 to 80 s each on 16 vCPUs (AMD EPYC).", "Our DFT code, r²SCAN DFPT permittivity and Born charges with their ground state (8 atoms, 75 k-points): 11 min on 4 vCPUs (AMD EPYC).", "Our DFT code, r²SCAN DFPT Γ-point phonons with their ground state (8 atoms, 75 k-points): 7.8 min on 16 vCPUs (AMD EPYC).", "pydefect, finite-size charge corrections, 8 runs: 2 to 4 s each on 4 vCPUs (AMD EPYC), summing to 26 s.", "Its runs, timed or not, include those on the perfect crystal, and the semilocal search for the defect's structures."]}}